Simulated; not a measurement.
{"material": "amorphous Al₃₂Hf₂₄Sc₂₂Si₂₂ oxide", "family": "amorphous high-κ oxides", "design": {"base": "Al", "second": "Hf", "second_percent": 24, "third": "Si", "third_percent": 22, "fourth": "Sc", "fourth_percent": 22, "nitrogen": 0}, "nominal_atomic_percent": {"Al": 11.72, "Hf": 8.79, "O": 63.37, "Sc": 8.06, "Si": 8.06}, "method": "One cell of this glass, which learned potentials quenched from the melt and DFT then relaxed. One cell's values scatter about the glass's. Springs kept the hot anions from pairing. So fast a quench leaves more disorder than a real glass has, and the composition may really crystallise or unmix. VASP then calculated the cells in r²SCAN+rVV10 at one k-point, without spin. A cell counts as relaxed if no force is over 0.15 eV/Å. A learned potential proposes how the ions follow a strain or a field, and directions in which it slides are pinned. That can leave one cell's modulus a fifth too high. The moduli are Voigt's averages, an upper bound. Neighbours are counted within 1.32 times the cation's usual distance to its three nearest anions, and their means are over the cations. The mean bond length averages each kind of bond's median. The formation energy is from the elements' crystals and molecules, whose runs had their own cutoff and k-meshes, with no correction. The electrons' responses are plain r²SCAN's. The spectrum is of independent electrons on a finer mesh, with the empty bands raised by HSE06's shift. Tauc's line is fitted where α is 30,000 to 200,000 per cm, and no gap is given where it ends well below the cells' lowest transitions. The index is at 633 nm, from ε∞ in a finite field, with that spectrum's dispersion.", "check_against_measurements": {"summary": "Against measurements on dense films and bulk glasses of oxides and oxynitrides, this method's mean error, and its root-mean-square error in a change, were: density 1% low and 5% (45 cases); Young's modulus 18% low and 21% (29 cases); index 1% high and 3% (34 cases); dielectric constant κ 3% low and 37% (76 cases); Tauc gap 13% low and 23% (31 cases, and 1 with no value). Over amorphous materials of all sorts, they were 1% high and 2% for 50 bond lengths, and 1% high and 13% for 53 coordination numbers. No formation energy or thermal conductivity was compared.", "properties": {"density": {"bar": "met", "least_change_taken_as_resolved": "12%"}, "Young's modulus": {"bar": "missed, with an error in a change of 21% (23% among films), against a bar of 11% and 64% for predicting no change", "least_change_taken_as_resolved": "26%"}, "refractive index": {"bar": "missed, with an error in a change of 4.1% among films, against a bar of 3.5% and 19% for predicting no change", "least_change_taken_as_resolved": "7%"}, "dielectric constant κ": {"bar": "missed, with an error in a change of 37% (45% among films), against a bar of 15% and 90% for predicting no change", "least_change_taken_as_resolved": "57%"}, "Tauc gap": {"bar": "missed, with an error in a change of 23%, against a bar of 9% and 39% for predicting no change", "least_change_taken_as_resolved": "26%"}, "mean bond length": {"bar": "missed, with an error in a change of 2.7% among films, against a bar of 2% and 22% for predicting no change", "least_change_taken_as_resolved": "4%"}, "mean coordination number": {"bar": "missed, with an error in a change of 13% (15% among films), against a bar of 10% and 69% for predicting no change", "least_change_taken_as_resolved": "17%"}}}, "atoms_in_the_cell": {"Al": 12, "Hf": 9, "O": 64, "Sc": 8, "Si": 8}, "density_g_per_cm3": 4.658, "youngs_modulus_gpa": 108.801, "mean_coordination": 4.973, "mean_bond_length_angstrom": 1.931, "formation_energy_ev_per_atom": -3.406, "static_dielectric_constant": 10.284, "refractive_index": 1.805, "tauc_gap_ev": 5.969, "bulk_modulus_gpa": 87.511, "shear_modulus_gpa": 42.08, "electronic_dielectric_constant": 3.19, "hse06_gap_between_levels_at_gamma_ev": 5.699, "failures": [], "structure_from_the_learned_potential": {"cubic_cell_side_angstrom": 10.811, "positions_angstrom": {"Al": [[4.487, 6.284, 4.503], [0.076, 1.163, 3.939], [10.092, 3.257, 8.394], [2.337, 5.175, 6.055], [5.546, 8.365, 10.536], [10.475, 0.04, 8.146], [2.816, 6.143, 1.609], [3.006, 0.449, 4.465], [0.57, 0.052, 1.057], [10.387, 2.948, 1.553], [7.986, 9.51, 8.915], [1.347, 2.077, 6.623]], "Hf": [[7.366, 3.96, 8.799], [6.875, 7.002, 8.374], [5.952, 1.832, 5.866], [3.46, 5.829, 9.408], [2.367, 7.948, 7.095], [2.083, 7.983, 3.883], [10.372, 8.094, 5.628], [5.286, 9.257, 5.883], [3.642, 9.663, 1.46]], "O": [[5.917, 8.987, 3.98], [1.072, 10.026, 8.778], [0.325, 2.704, 3.148], [6.54, 5.066, 1.863], [3.531, 3.827, 9.034], [6.211, 5.938, 4.391], [10.493, 4.477, 0.805], [6.353, 7.923, 6.726], [2.872, 9.857, 3.404], [1.437, 1.093, 5.128], [3.719, 9.475, 7.391], [9.251, 1.166, 4.623], [5.482, 8.436, 1.497], [6.495, 10.319, 8.277], [1.499, 6.59, 5.394], [9.153, 10.752, 9.296], [1.944, 5.624, 10.787], [4.471, 0.377, 5.411], [7.128, 0.073, 5.757], [0.091, 7.853, 3.582], [9.049, 4.219, 7.37], [8.35, 4.816, 3.688], [4.253, 5.53, 0.669], [0.383, 7.668, 7.494], [2.545, 7.718, 9.191], [10.585, 6.79, 10.154], [6.776, 1.034, 10.434], [5.157, 6.961, 9.496], [6.028, 2.049, 3.66], [6.071, 4.043, 10.289], [10.725, 1.786, 7.632], [4.466, 2.818, 6.748], [10.769, 1.568, 0.493], [4.777, 3.13, 1.607], [3.662, 6.863, 3.071], [4.55, 1.274, 9.011], [8.9, 2.821, 9.602], [3.014, 5.958, 7.441], [9.748, 10.24, 6.633], [0.299, 4.578, 8.988], [4.334, 9.577, 10.328], [4.759, 0.441, 1.892], [7.396, 3.111, 5.489], [8.629, 8.105, 8.074], [7.784, 9.809, 2.098], [3.58, 4.823, 4.873], [3.885, 7.743, 5.429], [7.668, 7.347, 2.676], [0.145, 10.706, 2.779], [2.164, 10.539, 0.423], [10.465, 9.398, 0.673], [8.694, 2.422, 1.789], [1.448, 3.677, 5.951], [2.47, 1.597, 7.868], [1.96, 4.945, 2.526], [1.471, 9.079, 5.549], [6.702, 2.077, 7.913], [8.174, 5.74, 9.309], [7.163, 8.453, 10.034], [3.368, 1.932, 3.46], [9.26, 6.496, 6.036], [8.982, 9.291, 4.55], [6.528, 5.198, 7.382], [2.265, 7.933, 1.381]], "Sc": [[7.98, 2.759, 3.591], [2.151, 3.622, 3.779], [1.007, 8.365, 10.359], [9.612, 9.034, 2.496], [3.05, 10.464, 9.003], [8.653, 1.283, 0.047], [7.879, 5.048, 5.831], [9.805, 6.352, 8.148]], "Si": [[0.371, 5.309, 10.47], [6.695, 8.743, 2.602], [6.177, 0.925, 8.973], [7.219, 5.829, 3.103], [4.793, 1.861, 2.597], [8.691, 10.628, 5.424], [5.426, 4.426, 0.885], [3.789, 2.52, 8.173]]}}, "structure_relaxed_by_dft": {"cubic_cell_side_angstrom": 10.805, "positions_angstrom": {"Al": [[4.489, 6.289, 4.505], [0.076, 1.159, 3.942], [10.092, 3.247, 8.399], [2.337, 5.173, 6.057], [5.551, 8.358, 10.522], [10.467, 0.039, 8.14], [2.816, 6.152, 1.606], [2.997, 0.444, 4.467], [0.586, 0.061, 1.057], [10.386, 2.953, 1.562], [7.986, 9.499, 8.894], [1.344, 2.071, 6.619]], "Hf": [[7.368, 3.948, 8.793], [6.871, 6.991, 8.358], [5.949, 1.837, 5.86], [3.454, 5.838, 9.407], [2.363, 7.949, 7.087], [2.075, 7.971, 3.872], [10.361, 8.084, 5.627], [5.28, 9.261, 5.894], [3.651, 9.651, 1.46]], "O": [[5.901, 8.989, 3.978], [1.075, 10.012, 8.758], [0.326, 2.703, 3.158], [6.539, 5.039, 1.86], [3.517, 3.829, 9.047], [6.205, 5.922, 4.385], [10.474, 4.484, 0.818], [6.357, 7.91, 6.7], [2.87, 9.848, 3.4], [1.429, 1.076, 5.136], [3.719, 9.471, 7.394], [9.241, 1.155, 4.611], [5.48, 8.434, 1.489], [6.49, 10.307, 8.263], [1.497, 6.582, 5.391], [9.151, 10.738, 9.292], [1.943, 5.623, 10.787], [4.46, 0.386, 5.422], [7.115, 0.075, 5.754], [0.081, 7.847, 3.577], [9.052, 4.202, 7.37], [8.354, 4.81, 3.678], [4.253, 5.547, 0.669], [0.384, 7.654, 7.493], [2.543, 7.717, 9.19], [10.578, 6.789, 10.146], [6.779, 1.035, 10.429], [5.157, 6.957, 9.484], [6.008, 2.061, 3.66], [6.057, 4.034, 10.274], [10.722, 1.779, 7.637], [4.474, 2.834, 6.754], [10.782, 1.58, 0.497], [4.741, 3.14, 1.609], [3.667, 6.864, 3.069], [4.552, 1.278, 9.005], [8.897, 2.815, 9.603], [3.015, 5.96, 7.438], [9.733, 10.233, 6.633], [0.3, 4.57, 8.995], [4.339, 9.567, 10.315], [4.753, 0.446, 1.887], [7.41, 3.099, 5.483], [8.628, 8.093, 8.055], [7.781, 9.806, 2.097], [3.572, 4.828, 4.864], [3.879, 7.744, 5.429], [7.649, 7.338, 2.673], [0.157, 10.701, 2.776], [2.171, 10.523, 0.414], [10.46, 9.415, 0.665], [8.699, 2.407, 1.791], [1.447, 3.673, 5.959], [2.472, 1.597, 7.861], [1.94, 4.969, 2.524], [1.459, 9.069, 5.542], [6.707, 2.075, 7.907], [8.169, 5.733, 9.302], [7.166, 8.447, 10.017], [3.348, 1.929, 3.466], [9.26, 6.479, 6.038], [8.969, 9.281, 4.543], [6.538, 5.19, 7.371], [2.256, 7.93, 1.38]], "Sc": [[7.97, 2.751, 3.585], [2.142, 3.645, 3.771], [1.003, 8.372, 10.339], [9.613, 9.031, 2.487], [3.051, 10.469, 9.007], [8.655, 1.265, 0.058], [7.892, 5.034, 5.817], [9.807, 6.339, 8.145]], "Si": [[0.37, 5.308, 10.476], [6.686, 8.74, 2.605], [6.177, 0.923, 8.967], [7.213, 5.815, 3.096], [4.77, 1.868, 2.599], [8.679, 10.619, 5.42], [5.412, 4.424, 0.878], [3.784, 2.527, 8.175]]}}, "run_times": ["melt and quench on the learned potential PET-MAD-S 1.6 (with VASP's single points, to correct its pressure), 6 runs (98 to 101 atoms): 6,286 to 6,634 s each on 4 vCPUs (AMD EPYC).", "r²SCAN+rVV10 relaxation in VASP, 6 runs (98 to 101 atoms): 218 to 875 s each on 16 vCPUs (AMD EPYC, Intel Xeon).", "r²SCAN response to a field in VASP, 4 runs (101 atoms): 653 to 1,976 s each on 16 vCPUs (AMD EPYC, Intel Xeon).", "r²SCAN+rVV10 force constants in VASP, 4 runs (101 atoms): 565 to 839 s each on 16 vCPUs (AMD EPYC, Intel Xeon).", "r²SCAN+rVV10 elastic constants in VASP, 6 runs (98 to 101 atoms): 754 to 1,399 s each on 16 vCPUs (AMD EPYC, Intel Xeon).", "HSE06 levels in VASP, 4 runs (101 atoms): 194 to 240 s each on 16 vCPUs (AMD EPYC, Intel Xeon).", "r²SCAN optical spectrum in VASP, 4 runs (101 atoms): 527 to 787 s each on 16 vCPUs (AMD EPYC, Intel Xeon)."]}